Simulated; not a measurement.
{"formula": "Sc3Zr3RuBi2", "space_group": "P-62m", "property": "electric field gradients and quadrupole couplings", "method": {"name": "r²SCAN", "program": "dft", "known_error": "In our tests on 74 crystals, none a known magnet or with a U, 83 quadrupole couplings lay typically 10% from the measured ones, but small ones can be far off, and in four salts with nearly degenerate d orbitals Fe's Mössbauer splittings were mostly 1.6 to 3 times too large."}, "notes": ["The gradients are for atoms at rest. Vzz is the tensor's principal value of largest size. A coupling is the size of eQVzz/h, for the isotope's tabulated quadrupole moment Q (Stone, IAEA, INDC(NDS)-0833, 2021, and for Bi arXiv:2503.19488). The gradients are calculated with harder PAW data than usual, which can change the gradients at elements other than Bi by about a tenth.", "Spin–orbit coupling is left out, which can move the gradients at and beside Bi. In our tests it moved some heavy elements' by next to nothing, and Bi's in Bi₂Se₃ by over half.", "The gradients are those of the magnetic state, whose order, uneven filling of the orbitals or slight distortion can give a site a gradient or an asymmetry that the structure's symmetry forbids. Where it makes a site's atoms differ, the largest is given. An NQR line leaves out the hyperfine field of that order, which would split it."], "caution": "Some of these results are doubtful; see the notes after them.", "values": {"sites": {"Sc": {"Vzz_1e21_V_per_m2": -2.78, "asymmetry": 0.66, "isotope": "45Sc", "quadrupole_coupling_size_MHz": 14.8, "highest_NQR_line_MHz": 3.03}, "Zr": {"Vzz_1e21_V_per_m2": 4.15, "asymmetry": 0.93, "isotope": "91Zr", "quadrupole_coupling_size_MHz": 17.7, "highest_NQR_line_MHz": 4.72}, "Ru": {"Vzz_1e21_V_per_m2": 15.2, "asymmetry": 0.0, "isotope": "101Ru", "quadrupole_coupling_size_MHz": 170, "highest_NQR_line_MHz": 50.9}, "Bi": {"Vzz_1e21_V_per_m2": 2.49, "asymmetry": 0.0, "Vzz_axis": "along c", "isotope": "209Bi", "quadrupole_coupling_size_MHz": 25.4, "highest_NQR_line_MHz": 4.23}}}, "structure": {"cell": {"a": 7.946, "c": 3.808}, "sites": [["Sc", "3f", 0.3917, 0, 0], ["Zr", "3g", 0.7617, 0, 0.5], ["Ru", "1a", 0, 0, 0], ["Bi", "2d", "1/3", "2/3", 0.5]], "relaxed_in": "r²SCAN", "starting_structure": "a calculated one from the Open Quantum Materials Database"}, "ground_state": {"method": "r²SCAN", "program": "dft", "energy_above_hull_meV_per_atom": 79, "magnetic_order": "ferromagnetic", "kind_of_order_is_decided_in_this_method": false}, "notes_on_the_results": {"notes": ["By Löwdin's projections, Bi's p orbital along the axis of Vzz holds 1.30 electrons, and the two across it 1.33 each on average. These counts move charge from anions to cations, so they compare only between sites with like neighbours, and to about 0.03 electron. In our tests an imbalance of under 0.2 electron followed the gradient poorly.", "At Sc, Zr and Ru, a coarser mesh of k-points may change the gradient by up to a quarter, or by 0.04 × 10²¹ V/m² where it is small.", "Where the asymmetry is near 1, Vzz's sign and axis say little.", "The remaining notes are on the crystal's structure and ground state.", "The magnetic order is undecided, since the lowest states are too close to rank with confidence. DFT often gives a metal weak moments that the real one lacks, so this one's may not be real."]}, "run_times": {"this_property": ["r²SCAN single point with electric field gradients, 2 runs (9 atoms, spin-polarised, 800 eV cutoff): 1.9 min (1,088 k-points) and 3.4 min (2,662 k-points) on 16 vCPUs (Intel Xeon).", "r²SCAN single point (9 atoms, 637 k-points, spin-polarised): 40 s on 16 vCPUs (AMD EPYC).", "Together these used 95 vCPU-minutes."]}}